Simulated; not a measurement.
{"formula": "CaLaPd2Al4", "space_group": "Amm2", "property": "relaxed structure and formation energy", "method": {"name": "r²SCAN", "program": "dft", "known_error": "On alloys and other crystals with few anions or none in our tests, it missed measured formation enthalpies by 0.05 eV per atom and volumes by 1.5% on average. Its competing phases and elements may have used any of our builds. Put on one zero, their energies agreed within 0.13 meV per atom in nine of ten, but about one magnetic run in fifty ended in another state."}, "notes": ["A learned potential took the relaxation's first steps, and DFT finished it. No distortion of lower symmetry was looked for, except any that an order of spins or orbitals brings, so the crystal may be unstable against one.", "The hull is built from a list of measured and predicted phases of these elements, in the same method. Most of those were relaxed by a learned potential and then loosely by DFT, which in a few left the potential's cell as it was.", "In our tests the cohesive energies of 22 transition metals missed by 0.4 eV per atom on average, and a compound carries its elements' errors in proportion.", "The states at the Fermi level are averaged over about 0.1 eV.", "A label such as Pd1 counts that element's sites, in the structure's order.", "Our list of phases has no other structure of this formula, so none was compared."], "structure": {"cell": {"a": 7.231, "b": 4.236, "c": 10.919}, "sites": [["Ca", "2a", 0, 0, 0], ["La", "2b", 0.5, 0, 0.1093], ["Pd", "2a", 0, 0, 0.2718], ["Pd", "2b", 0.5, 0, 0.8352], ["Al", "4c", 0.1898, 0, 0.7243], ["Al", "4c", 0.3053, 0, 0.3884]], "relaxed_in": "r²SCAN", "before_relaxation": {"source": "a calculated one from the Open Quantum Materials Database", "space_group": "Amm2", "cell": {"a": 7.242, "b": 4.318, "c": 10.494}, "sites": [["Ca", "2a", 0, 0, 0], ["La", "2b", 0.5, 0, 0.1239], ["Pd", "2a", 0, 0, 0.2769], ["Pd", "2b", 0.5, 0, 0.846], ["Al", "4c", 0.19, 0, 0.7195], ["Al", "4c", 0.3019, 0, 0.4069]]}}, "values": {"formation_energy_eV_per_atom": -0.733, "energy_above_hull_meV_per_atom": 19, "cohesive_energy_eV_per_atom": 4.31, "band_gap_eV": 0.0, "states_at_fermi_level_per_eV_per_atom": 0.56, "unenhanced_sommerfeld_coefficient_mJ_per_K2_per_mol_of_atoms": 1.33, "density_g_per_cm3": 4.96, "volume_Å3_per_atom": 20.9, "magnetic_order": "none", "dimensions_of_bonding": 3, "is_polar": true, "nearest_neighbours_Å": {"Pd–Al": 2.55, "Ca–Pd": 2.97, "La–Pd": 2.99}, "neighbours": {"Ca": "3 Pd (1 at 2.97 and 2 at 3.27 Å), 10 Al (4 at 3.29, 2 at 3.31 and 4 at 3.52 Å) and 2 La at 3.81 Å", "La": "3 Pd (1 at 2.99 and 2 at 3.25 Å), 10 Al (4 at 3.33, 2 at 3.36 and 4 at 3.51 Å) and 2 Ca at 3.81 Å", "Pd1": "6 Al (2 at 2.55 and 4 at 2.58 Å) and 3 Ca (1 at 2.97 and 2 at 3.27 Å)", "Pd2": "6 Al (2 at 2.55 and 4 at 2.61 Å) and 3 La (1 at 2.99 and 2 at 3.25 Å)", "Al1": "3 Pd (1 at 2.55 and 2 at 2.58 Å), 3 Al (1 at 2.74 and 2 at 2.90 Å), 3 Ca (1 at 3.31 and 2 at 3.52 Å) and 2 La at 3.33 Å", "Al2": "3 Pd (1 at 2.55 and 2 at 2.61 Å), 3 Al (1 at 2.82 and 2 at 2.90 Å), 2 Ca at 3.29 Å and 3 La (1 at 3.36 and 2 at 3.51 Å)"}, "lowest_mixture_of_other_formulas": [{"formula": "LaPd2Al3", "space_group": "P6/mmm", "share_of_atoms": 0.375, "formation_energy_eV_per_atom": -0.877, "structure_is_from": "the Materials Project"}, {"formula": "Ca2PdAl3", "space_group": "P6_3/mmc", "share_of_atoms": 0.25, "formation_energy_eV_per_atom": -0.598, "structure_is_from": "Alexandria"}, {"formula": "La3Pd2Al7", "space_group": "R-3m", "share_of_atoms": 0.25, "formation_energy_eV_per_atom": -0.714, "structure_is_from": "Alexandria"}, {"formula": "CaPdAl", "space_group": "Pbcm", "share_of_atoms": 0.125, "formation_energy_eV_per_atom": -0.756, "structure_is_from": "the Materials Project"}], "energy_above_that_mixture_meV_per_atom": 19}, "notes_on_the_results": {"notes": ["The formation energy is relative to fcc Ca, double hcp La, fcc Pd (ferromagnetic in r²SCAN, unlike the real metal; the moments lower that metal by about 10 meV per Pd atom) and fcc Al.", "No lower state came from starting with parallel spins."]}, "run_times": {"relaxation_and_ground_state": ["The learned potential PET-MAD, first guess at the structure, which DFT may not use (8 atoms): 10 s on 4 vCPUs (AMD EPYC).", "r²SCAN single point, 5 runs (8 atoms): from 12 s (240 k-points, light settings) to 23 s (540 k-points) on 4 vCPUs (AMD EPYC), summing to 99 s.", "r²SCAN relaxation, 2 runs (8 atoms): 11 s (240 k-points, 6 steps) and 16 s (540 k-points, 4 steps) on 16 vCPUs (AMD EPYC).", "r²SCAN single point with band energies (8 atoms, 300 k-points, bands at 244 k-points): 12 s on 16 vCPUs (AMD EPYC).", "Together these used 18 vCPU-minutes."]}}